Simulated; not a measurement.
{"formula": "AgMnF4", "space_group": "P2_1/c", "property": "magnetocrystalline anisotropy and orbital moments", "method": {"name": "r²SCAN with spin–orbit coupling, in the projected form, by second variation, without the spins' canting", "program": "dft", "known_error": "Our tests hardly cover such a crystal, and so don't give its error. r²SCAN has no unique form for spins that can tilt. On 60 random magnets with small cells, in the DFT code but with older PAW data and coarser k-meshes, the spin–orbit part in its multicollinear form, which we trust less, differed from the projected form's by a median of 21%, and had the other sign for 6."}, "notes": ["These values belong to the calculated collinear order, which may well not be the real one, and another order would have others.", "The anisotropy field is 2K/M, the magnetic hardness is √(K/μ₀M²), and the bound on the energy product is for a coercivity as large as that field.", "The anisotropy is for 0 K, and includes the dipolar energy. We haven't tested the orbital moments against measurements.", "An element's sites are numbered as they come in the structure.", "The remaining notes are on the crystal's structure and ground state.", "In our tests on five chlorides and bromides, the gap in r²SCAN with a U was up to 1.5 eV too narrow. We have tested no fluoride, whose gap may be several eV too narrow.", "r²SCAN+U can choose the wrong magnetic order, or give one to a crystal that really has none."], "caution": "Some of these results are doubtful; see the notes after them.", "values": {"anisotropy_constant_MJ_per_m3": 0.33, "anisotropy_energy_meV_per_magnetic_atom": 0.16, "easy_axis": "b", "hard_axis": "[1 0 −0.11]", "direction_is_clear_of_the_known_error": null, "anisotropy_field_T": 1.4, "magnetic_hardness_parameter": 1.08, "bound_on_the_energy_product_kJ_per_m3": 71, "spin_magnetisation_T": 0.6, "orbital_moments_μB": {"spins along b": {"Ag": 0.003, "Mn": -0.018}, "spins along [0.18 0 1]": {"Ag": 0.004, "Mn": -0.013}}}, "structure": {"cell": {"a": 5.61, "b": 5.257, "c": 5.319, "beta": 95.07}, "sites": [["Ag", "2a", 0, 0, 0], ["Mn", "2d", 0.5, 0, 0.5], ["F", "4e", 0.2012, 0.1307, 0.4064], ["F", "4e", 0.3809, 0.8303, 0.7744]], "relaxed_in": "r²SCAN+U (U = 1.7 eV on Mn)", "starting_structure": "a calculated one, made by putting other elements into a structure from the Materials Project or the Crystallography Open Database and relaxing it with the learned potential PET-OMat"}, "ground_state": {"method": "r²SCAN+U", "program": "dft", "energy_above_hull_meV_per_atom": 0, "magnetic_order": "ferromagnetic", "kind_of_order_is_decided_in_this_method": false}, "notes_on_the_results": {"notes": ["These values may be far off, even in sign, since it is an insulator whose Mn has 4 of one spin's d orbitals, and none of the other's, over 80% full.", "Spin–orbit coupling is added to the collinear state by second variation. In r²SCAN the spin moments within atomic spheres are Mn 3.27, F2 0.05 μB. This calculation leaves out the U, so its moments and gap differ from the ground state's. Without spin–orbit coupling, and on a rough k-mesh, the gap is about 1.3 eV.", "The easiest direction comes out as b. Spins along [0.18 0 1] cost 0.162 meV per magnetic atom more, and along [1 0 −0.11], the hardest, 0.464. The barrier between the first two is K = 0.333 MJ/m³. In our tests on insulators semilocal functionals have missed by as much as this K, so which direction is easiest is in some doubt.", "In meV per magnetic atom, the energy along [0.18 0 1] less that along b is made of +0.163 from spin–orbit coupling in second variation and −0.001 from the dipolar fields between the atoms (without a sample's shape). Half the change in each element's spin–orbit energy is Ag −0.002, Mn +0.175, F −0.008. That splits what two elements cause together equally between them, and would add up to the first part if second order were exact.", "Orbital moments are means over a site's atoms, projected on orthogonalised (Löwdin) atomic orbitals, in second variation, and positive where parallel to the atom's spin.", "The dipolar part is summed over the spin density of the run without spin–orbit coupling. It leaves out each atom's field on itself, taking an atom to be all the points that lie nearest to it. With touching spheres as the atoms, it would be +0.006 meV per magnetic atom, in place of −0.001.", "In its projected form, r²SCAN sees the spin density only along the direction that is being tested, so a tilt of the spins away from that direction has no exchange field. Symmetry lets the spins cant when they lie along some of these directions. The projected form leaves out the energy of that canting, which can exceed the whole anisotropy, and reverse its sign. Second variation in the multicollinear form, which includes canting but can also give an ion a false anisotropy, above all one of spin ½, would make the whole energy along [0.18 0 1] less that along b +0.217 meV per magnetic atom, in place of +0.162.", "The finest k-mesh has 432 points, with a smearing of 0.05 eV. The directions are compared by their free energies at that smearing. The PAW data and the cutoff, of 627 eV, are the defaults of the DFT code.", "The remaining notes are on the crystal's structure and ground state.", "The crystal's relaxation moved far from the starting structure.", "The magnetic order is undecided, since the lowest states are too close to rank with confidence.", "The gap depends on the order: in r²SCAN+U and on the same k-points, another state, with opposed spins and no net moment, has a gap that is 0.19 eV wider."]}, "run_times": {"this_property": ["r²SCAN single point (12 atoms, 54 k-points, spin-polarised): 16 s on 4 vCPUs (Intel Xeon).", "NumPy and SciPy, dipolar sum over the spin density: 8 s on 4 vCPUs (Intel Xeon).", "r²SCAN single point with force-theorem magnetic anisotropy, continued from the converged state, 2 runs (12 atoms, 54 k-points, 432-point k-mesh for the non-self-consistent bands, spin-polarised): 2.2 to 3.4 min each on 4 vCPUs (Intel Xeon).", "Together these used 24 vCPU-minutes."]}}